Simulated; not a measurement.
{"material": "LaRu₂ on diamond(001)", "family": "contacts to diamond", "design": {"semiconductor": "diamond", "face": "(001)", "contact": "LaRu2", "termination": null}, "name": "LaRu₂ on diamond(001)", "semiconductor": "diamond", "semiconductor_face": "(001)", "contact": "LaRu2", "contact_structure": "relaxed from COD 1523459", "contact_space_group": "Fd-3m", "spin": "none, so any magnetic order is left out", "terminating_element": null, "segregated_element": null, "method": "Periodic cells of alternating semiconductor and contact, each with two interfaces and its own orientation of the contact, which takes the strain. The learned potential PET-MAD chose each cell's endings and arrangement. Our DFT code then relaxed all but the semiconductor's middle in r²SCAN (PAW, 480 eV). A barrier joins r²SCAN's Fermi level to the bulk's HSE06 band edges through the electrostatic potential in that middle, with spin–orbit coupling in the valence edge. It and the interface energy are means of the cell's two interfaces. The interface energy is against the bulk semiconductor and the strained contact, whose strain energy is the learned potential's, at the chemical potentials given, which are in the middle of any range that is left free, and against the pure element for any added atoms. That with no reservoir has each cell at the potentials that favour it least, of those that the two crystals allow. A relaxation has settled once its forces are under 0.12 eV/Å and the next step promises under 0.03 eV, or once they are under 0.35 eV/Å and two steps have gained under 0.03 eV.", "check_against_measurements": {"summary": "This method failed its comparison with measurements on such contacts. Against published hole barriers of 38 contacts on bare or terminated diamond, it was 0.62 eV off (root mean square), and 0.31 eV too high on average. The difference between two contacts or terminations was 0.66 eV off, which ties with the 0.67 eV of predicting none. Compounds and interface energies are unchecked. That comparison came before terminated faces were made to keep their order, and a rerun of most of those cases was no better. The calculated gap is 5.30 eV, against a measured 5.47 (as quoted by Baumann and Nemanich, Journal of Applied Physics 83, 2072, 1998). So these values are this method's, and aren't known to be a real contact's.", "properties": {}}, "notes": ["every interface is clean and at 0 K; the search lets the outer 3 to 4 Å of each crystal mix, which for a reactive metal can take up most or all of the contact, as that may be only 11 Å thick", "the search is short and can miss the lowest arrangement, and the barriers have no image lowering or band bending", "the k-mesh is shifted to leave out the zone's centre, so states at a band's very edge aren't sampled; a negative barrier means that the Fermi level lies in the band, and its size is rough", "VASP supplied the band edges' small steps from the k-mesh to the true extrema, and the spin–orbit shift"], "caution": "Some of these results are doubtful; see the notes after them.", "electron_barrier_eV": 3.93, "hole_barrier_eV": 1.36, "hse06_band_gap_eV": 5.3, "interface_energy_J_per_m2": 3.82, "interface_energy_with_no_reservoir_J_per_m2": 3.86, "values_are": "means over the cells", "cells_without_a_result": 0, "barrier_standard_error_eV": 0.1, "barrier_standard_error_is": "from the 0.14 eV by which such a contact's cells usually scatter", "chemical_potentials_against_the_elements_eV": {"C": 0.0, "La": -0.15, "Ru": -0.08}, "cells": [{"contact_face": "(100)", "contact_strains_percent": [3.7, 3.7], "area_angstrom2": 31.7, "formula": "C98La9Ru16", "electron_barrier_eV": 3.88, "hole_barrier_eV": 1.42, "interface_energy_J_per_m2": 3.7, "rough_electron_barriers_at_the_semiconductors_upper_and_lower_faces_from_the_field_in_its_middle_eV": [3.98, 3.78], "k_mesh": [6, 6, 1], "largest_force_eV_per_angstrom": 0.284, "relaxation_settled": true, "thickest_mixed_layer_angstrom": 0.0, "contact_atoms": 25, "contact_atoms_over_3.6_angstrom_from_the_semiconductors": 17, "structure_from_the_learned_potential": {"lattice_angstrom": [[2.518, 5.035, 0.0], [-5.035, 2.518, 0.0], [2.691, -0.388, 33.199]], "species": ["Ru", "Ru", "La", "Ru", "Ru", "La", "C", "C", "C", "C", "C", "C", "C", "C", "C", "C", "C", "C", "C", "C", "C", "C", "C", "C", "C", "C", "C", "C", "C", "C", "C", "C", "C", "C", "C", "C", "C", "C", "C", "C", "C", "C", "C", "C", "C", "C", "C", "C", "C", "C", "C", "C", "C", "C", "C", "C", "C", "C", "C", "C", "C", "C", "C", "C", "C", "C", "C", "C", "C", "C", "C", "C", "C", "C", "C", "C", "C", "C", "C", "C", "C", "C", "C", "C", "C", "C", "C", "C", "C", "C", "C", "C", "C", "C", "C", "C", "C", "C", "C", "C", "C", "C", "C", "C", "La", "Ru", "Ru", "La", "Ru", "Ru", "La", "Ru", "Ru", "La", "Ru", "Ru", "La", "Ru", "Ru", "La", "Ru", "Ru", "La"], "cartesian_positions_angstrom": [[-2.201, 2.96, -12.548], [-0.885, 5.309, -12.536], [-0.277, 0.44, -11.422], [-0.167, 3.623, -10.542], [-2.748, 4.526, -10.353], [-2.907, 1.498, -9.948], [1.223, 3.711, -8.989], [-1.323, 3.863, -8.912], [-0.728, 1.265, -8.847], [-4.163, 3.763, -8.799], [1.355, 5.015, -8.097], [-1.209, 2.539, -8.049], [1.219, 2.548, -8.022], [-1.278, 4.992, -7.971], [-3.82, 2.596, -7.924], [0.004, 5.063, -7.168], [-2.518, 2.512, -7.147], [-2.524, 5.039, -7.138], [-2.506, 7.494, -7.095], [-0.005, 2.566, -7.079], [-2.513, 1.268, -6.247], [-2.51, 3.783, -6.229], [-0.016, 1.26, -6.225], [-2.522, 6.271, -6.221], [0.002, 3.797, -6.223], [-1.253, 3.784, -5.339], [-1.264, 6.284, -5.338], [-1.261, 1.267, -5.347], [-3.778, 3.775, -5.339], [1.262, 3.774, -5.333], [-1.252, 2.524, -4.452], [-3.778, 2.523, -4.453], [-1.256, 5.034, -4.444], [1.254, 2.508, -4.453], [1.257, 5.041, -4.456], [0.0, 5.036, -3.561], [-2.518, 2.518, -3.561], [-2.518, 5.036, -3.561], [0.0, 0.0, -3.561], [0.0, 2.518, -3.561], [0.0, 6.294, -2.67], [-2.518, 3.777, -2.67], [-2.518, 6.294, -2.67], [0.0, 1.259, -2.67], [0.0, 3.777, -2.67], [1.259, 3.777, -1.78], [-1.259, 1.259, -1.78], [-1.259, 3.777, -1.78], [-1.259, 6.294, -1.78], [-3.777, 3.777, -1.78], [1.259, 5.036, -0.89], [-1.259, 2.518, -0.89], [-1.259, 5.036, -0.89], [-3.777, 2.518, -0.89], [1.259, 2.518, -0.89], [-2.518, 5.036, 0.0], [0.0, 0.0, 0.0], [0.0, 2.518, 0.0], [0.0, 5.036, 0.0], [-2.518, 2.518, 0.0], [-2.518, 6.294, 0.89], [0.0, 1.259, 0.89], [0.0, 3.777, 0.89], [-2.518, 1.259, 0.89], [-2.518, 3.777, 0.89], [-1.259, 3.777, 1.78], [-1.259, 6.294, 1.78], [-3.777, 3.777, 1.78], [1.259, 3.777, 1.78], [-1.259, 1.259, 1.78], [-1.259, 5.036, 2.67], [-3.777, 2.518, 2.67], [1.259, 2.518, 2.67], [1.259, 5.036, 2.67], [-1.259, 2.518, 2.67], [0.0, 2.518, 3.561], [0.0, 5.036, 3.561], [-2.518, 2.518, 3.561], [-2.518, 5.036, 3.561], [0.0, 0.0, 3.561], [-2.521, 3.782, 4.44], [0.017, 6.286, 4.445], [-0.006, 1.267, 4.464], [0.004, 3.763, 4.45], [-2.516, 6.304, 4.453], [-1.268, 3.773, 5.313], [-1.241, 6.319, 5.304], [-3.771, 3.82, 5.34], [-1.26, 1.225, 5.351], [1.258, 3.777, 5.371], [-1.253, 5.05, 6.148], [-3.753, 2.604, 6.199], [-1.263, 2.445, 6.206], [1.252, 2.55, 6.325], [1.278, 5.008, 6.316], [-2.429, 7.475, 7.08], [-0.074, 2.602, 7.09], [-2.513, 2.517, 7.11], [-2.428, 5.038, 7.16], [-0.072, 5.035, 7.152], [-2.095, 3.756, 7.925], [-0.416, 6.31, 7.926], [-0.514, 3.753, 7.942], [-1.996, 6.327, 7.942], [0.002, 1.258, 9.207], [-0.777, 6.318, 9.939], [-1.742, 3.76, 9.945], [1.254, 3.785, 10.927], [-3.671, 3.17, 11.772], [-1.366, 1.884, 11.774], [-1.264, 5.052, 12.79], [1.858, 5.09, 13.553], [0.636, 2.471, 13.547], [-2.529, 2.538, 14.493], [0.036, 4.403, 15.38], [-2.582, 5.7, 15.383], [-0.017, 1.28, 16.31], [-1.926, 3.777, 17.109], [-0.655, 6.299, 17.095], [1.236, 3.798, 18.059], [-3.756, 3.118, 19.042], [-1.361, 1.945, 19.026], [-1.298, 5.051, 19.812]]}, "structure_relaxed_in_r2scan": {"lattice_angstrom": [[2.518, 5.035, 0.0], [-5.035, 2.518, 0.0], [2.597, -0.373, 33.25]], "species": ["Ru", "Ru", "La", "Ru", "Ru", "La", "C", "C", "C", "C", "C", "C", "C", "C", "C", "C", "C", "C", "C", "C", "C", "C", "C", "C", "C", "C", "C", "C", "C", "C", "C", "C", "C", "C", "C", "C", "C", "C", "C", "C", "C", "C", "C", "C", "C", "C", "C", "C", "C", "C", "C", "C", "C", "C", "C", "C", "C", "C", "C", "C", "C", "C", "C", "C", "C", "C", "C", "C", "C", "C", "C", "C", "C", "C", "C", "C", "C", "C", "C", "C", "C", "C", "C", "C", "C", "C", "C", "C", "C", "C", "C", "C", "C", "C", "C", "C", "C", "C", "C", "C", "C", "C", "C", "C", "La", "Ru", "Ru", "La", "Ru", "Ru", "La", "Ru", "Ru", "La", "Ru", "Ru", "La", "Ru", "Ru", "La", "Ru", "Ru", "La"], "cartesian_positions_angstrom": [[-2.12, 2.893, -12.572], [-0.902, 5.271, -12.539], [-0.315, 0.481, -11.495], [-0.124, 3.582, -10.54], [-2.732, 4.369, -10.434], [-2.962, 1.478, -10.014], [1.236, 3.727, -8.973], [-1.312, 3.857, -8.923], [-0.748, 1.245, -8.888], [-4.164, 3.729, -8.826], [1.342, 4.999, -8.086], [-1.215, 2.534, -8.06], [1.236, 2.538, -8.033], [-1.269, 4.99, -7.964], [-3.836, 2.599, -7.902], [0.011, 5.054, -7.162], [-2.526, 2.504, -7.161], [-2.525, 5.028, -7.13], [-2.524, 7.493, -7.081], [-0.007, 2.559, -7.105], [-2.515, 1.257, -6.25], [-2.511, 3.77, -6.235], [-0.018, 1.265, -6.219], [-2.523, 6.275, -6.205], [0.011, 3.788, -6.229], [-1.254, 3.784, -5.34], [-1.254, 6.286, -5.339], [-1.268, 1.265, -5.343], [-3.78, 3.771, -5.348], [1.257, 3.774, -5.331], [-1.259, 2.519, -4.45], [-3.776, 2.517, -4.451], [-1.257, 5.036, -4.448], [1.257, 2.514, -4.448], [1.258, 5.037, -4.448], [0.0, 5.036, -3.561], [-2.518, 2.518, -3.561], [-2.518, 5.036, -3.561], [0.0, 0.0, -3.561], [0.0, 2.518, -3.561], [0.0, 6.294, -2.67], [-2.518, 3.777, -2.67], [-2.518, 6.294, -2.67], [0.0, 1.259, -2.67], [0.0, 3.777, -2.67], [1.259, 3.777, -1.78], [-1.259, 1.259, -1.78], [-1.259, 3.777, -1.78], [-1.259, 6.294, -1.78], [-3.777, 3.777, -1.78], [1.259, 5.036, -0.89], [-1.259, 2.518, -0.89], [-1.259, 5.036, -0.89], [-3.777, 2.518, -0.89], [1.259, 2.518, -0.89], [-2.518, 5.036, 0.0], [0.0, 0.0, 0.0], [0.0, 2.518, 0.0], [0.0, 5.036, 0.0], [-2.518, 2.518, 0.0], [-2.518, 6.294, 0.89], [0.0, 1.259, 0.89], [0.0, 3.777, 0.89], [-2.518, 1.259, 0.89], [-2.518, 3.777, 0.89], [-1.259, 3.777, 1.78], [-1.259, 6.294, 1.78], [-3.777, 3.777, 1.78], [1.259, 3.777, 1.78], [-1.259, 1.259, 1.78], [-1.259, 5.036, 2.67], [-3.777, 2.518, 2.67], [1.259, 2.518, 2.67], [1.259, 5.036, 2.67], [-1.259, 2.518, 2.67], [0.0, 2.518, 3.561], [0.0, 5.036, 3.561], [-2.518, 2.518, 3.561], [-2.518, 5.036, 3.561], [0.0, 0.0, 3.561], [-2.522, 3.788, 4.445], [0.002, 6.284, 4.442], [-0.005, 1.26, 4.462], [0.002, 3.769, 4.458], [-2.518, 6.301, 4.457], [-1.27, 3.762, 5.312], [-1.247, 6.309, 5.312], [-3.775, 3.811, 5.344], [-1.268, 1.221, 5.347], [1.26, 3.777, 5.37], [-1.261, 5.036, 6.16], [-3.759, 2.594, 6.203], [-1.278, 2.441, 6.202], [1.251, 2.546, 6.314], [1.262, 5.004, 6.317], [-2.44, 7.488, 7.072], [-0.081, 2.585, 7.074], [-2.518, 2.516, 7.114], [-2.444, 5.043, 7.168], [-0.078, 5.029, 7.169], [-2.08, 3.752, 7.929], [-0.44, 6.318, 7.931], [-0.506, 3.733, 7.942], [-2.014, 6.341, 7.942], [-0.001, 1.26, 9.317], [-0.821, 6.337, 9.963], [-1.712, 3.73, 9.97], [1.259, 3.787, 10.934], [-3.669, 3.125, 11.812], [-1.339, 1.924, 11.824], [-1.246, 5.056, 12.815], [1.904, 5.051, 13.618], [0.621, 2.467, 13.556], [-2.504, 2.534, 14.536], [0.039, 4.407, 15.376], [-2.52, 5.673, 15.425], [0.01, 1.271, 16.308], [-1.893, 3.758, 17.236], [-0.64, 6.269, 17.188], [1.25, 3.792, 18.065], [-3.8, 3.178, 18.957], [-1.3, 1.875, 19.019], [-1.303, 5.07, 19.843]]}}, {"contact_face": "(100)", "contact_strains_percent": [-1.6, -1.6], "area_angstrom2": 57.1, "formula": "C167La16Ru28", "electron_barrier_eV": 3.99, "hole_barrier_eV": 1.31, "interface_energy_J_per_m2": 3.94, "rough_electron_barriers_at_the_semiconductors_upper_and_lower_faces_from_the_field_in_its_middle_eV": [3.88, 4.1], "k_mesh": [4, 4, 1], "largest_force_eV_per_angstrom": 0.175, "relaxation_settled": false, "thickest_mixed_layer_angstrom": 0.0, "contact_atoms": 44, "contact_atoms_over_3.6_angstrom_from_the_semiconductors": 29, "structure_from_the_learned_potential": {"lattice_angstrom": [[7.553, 0.0, 0.0], [0.0, 7.553, 0.0], [1.966, 0.865, 31.888]], "species": ["Ru", "Ru", "Ru", "Ru", "La", "La", "Ru", "Ru", "Ru", "Ru", "La", "La", "C", "C", "C", "C", "C", "C", "C", "C", "C", "C", "C", "C", "C", "C", "C", "C", "C", "C", "C", "C", "C", "C", "C", "C", "C", "C", "C", "C", "C", "C", "C", "C", "C", "C", "C", "C", "C", "C", "C", "C", "C", "C", "C", "C", "C", "C", "C", "C", "C", "C", "C", "C", "C", "C", "C", "C", "C", "C", "C", "C", "C", "C", "C", "C", "C", "C", "C", "C", "C", "C", "C", "C", "C", "C", "C", "C", "C", "C", "C", "C", "C", "C", "C", "C", "C", "C", "C", "C", "C", "C", "C", "C", "C", "C", "C", "C", "C", "C", "C", "C", "C", "C", "C", "C", "C", "C", "C", "C", "C", "C", "C", "C", "C", "C", "C", "C", "C", "C", "C", "C", "C", "C", "C", "C", "C", "C", "C", "C", "C", "C", "C", "C", "C", "C", "C", "C", "C", "C", "C", "C", "C", "C", "C", "C", "C", "C", "C", "C", "C", "C", "C", "C", "C", "C", "C", "C", "C", "C", "C", "C", "C", "C", "C", "C", "C", "C", "C", "La", "La", "Ru", "Ru", "Ru", "Ru", "La", "La", "Ru", "Ru", "Ru", "Ru", "La", "La", "Ru", "Ru", "Ru", "Ru", "La", "La", "Ru", "Ru", "Ru", "Ru", "La", "La", "Ru", "Ru", "Ru", "Ru", "La", "La"], "cartesian_positions_angstrom": [[7.394, 1.994, -12.108], [3.601, 5.687, -11.968], [1.724, 0.033, -12.062], [5.444, 3.858, -11.923], [4.388, 0.955, -11.118], [0.82, 4.605, -10.78], [7.4, 0.06, -10.423], [1.706, 2.166, -10.063], [3.736, 3.897, -9.946], [5.722, 5.874, -9.62], [6.255, 2.546, -9.202], [2.395, 6.746, -9.088], [5.24, 0.046, -8.483], [6.679, 7.501, -8.42], [1.254, 2.972, -7.995], [6.258, 5.006, -7.971], [1.242, 4.624, -7.968], [3.78, 4.542, -7.914], [3.805, 2.996, -7.907], [7.525, 7.528, -7.224], [7.542, 4.966, -7.168], [2.534, 2.604, -7.136], [2.502, 4.94, -7.121], [5.027, 4.951, -7.113], [4.58, 0.004, -7.097], [0.084, 2.591, -7.091], [4.939, 2.587, -7.03], [2.975, 0.032, -7.004], [0.009, 1.26, -6.362], [0.018, 6.301, -6.329], [2.568, 1.283, -6.269], [4.97, 6.27, -6.249], [2.568, 6.299, -6.256], [4.973, 1.293, -6.264], [7.518, 3.76, -6.184], [5.07, 3.771, -6.141], [2.518, 3.774, -6.141], [1.274, 1.239, -5.399], [6.277, 1.25, -5.396], [1.266, 6.3, -5.388], [6.284, 6.294, -5.39], [3.777, 6.242, -5.303], [1.253, 3.786, -5.3], [6.3, 3.763, -5.287], [3.777, 1.305, -5.299], [3.776, 3.777, -5.277], [6.296, -0.0, -4.49], [1.266, -0.0, -4.482], [1.254, 2.503, -4.466], [1.257, 5.044, -4.451], [6.294, 5.039, -4.45], [6.298, 2.496, -4.447], [3.771, -0.002, -4.444], [3.782, 2.52, -4.416], [3.776, 5.026, -4.414], [0.0, 0.0, -3.561], [0.0, 2.518, -3.561], [0.0, 5.036, -3.561], [2.518, 0.0, -3.561], [2.518, 2.518, -3.561], [2.518, 5.036, -3.561], [5.036, 0.0, -3.561], [5.036, 2.518, -3.561], [5.036, 5.036, -3.561], [0.0, 1.259, -2.67], [0.0, 3.777, -2.67], [0.0, 6.294, -2.67], [2.518, 1.259, -2.67], [2.518, 3.777, -2.67], [2.518, 6.294, -2.67], [5.036, 1.259, -2.67], [5.036, 3.777, -2.67], [5.036, 6.294, -2.67], [1.259, 6.294, -1.78], [1.259, 1.259, -1.78], [1.259, 3.777, -1.78], [3.777, 6.294, -1.78], [3.777, 1.259, -1.78], [3.777, 3.777, -1.78], [6.294, 6.294, -1.78], [6.294, 1.259, -1.78], [6.294, 3.777, -1.78], [1.259, 7.553, -0.89], [1.259, 2.518, -0.89], [1.259, 5.036, -0.89], [3.777, 7.553, -0.89], [3.777, 2.518, -0.89], [3.777, 5.036, -0.89], [6.294, 7.553, -0.89], [6.294, 2.518, -0.89], [6.294, 5.036, -0.89], [2.518, 5.036, 0.0], [2.518, 0.0, 0.0], [2.518, 2.518, 0.0], [5.036, 5.036, 0.0], [5.036, 0.0, 0.0], [5.036, 2.518, 0.0], [7.553, 5.036, 0.0], [7.553, 0.0, 0.0], [7.553, 2.518, 0.0], [2.518, 6.294, 0.89], [2.518, 1.259, 0.89], [2.518, 3.777, 0.89], [5.036, 6.294, 0.89], [5.036, 1.259, 0.89], [5.036, 3.777, 0.89], [7.553, 6.294, 0.89], [7.553, 1.259, 0.89], [7.553, 3.777, 0.89], [3.777, 3.777, 1.78], [3.777, 6.294, 1.78], [3.777, 1.259, 1.78], [6.294, 3.777, 1.78], [6.294, 6.294, 1.78], [6.294, 1.259, 1.78], [1.259, 3.777, 1.78], [1.259, 6.294, 1.78], [1.259, 1.259, 1.78], [3.777, 5.036, 2.67], [3.777, 7.553, 2.67], [3.777, 2.518, 2.67], [6.294, 5.036, 2.67], [6.294, 7.553, 2.67], [6.294, 2.518, 2.67], [1.259, 5.036, 2.67], [1.259, 7.553, 2.67], [1.259, 2.518, 2.67], [5.036, 2.518, 3.561], [5.036, 5.036, 3.561], [5.036, 0.0, 3.561], [7.553, 2.518, 3.561], [7.553, 5.036, 3.561], [7.553, 0.0, 3.561], [2.518, 2.518, 3.561], [2.518, 5.036, 3.561], [2.518, 0.0, 3.561], [5.046, 3.778, 4.438], [5.044, 6.289, 4.437], [5.044, 1.264, 4.441], [2.508, 1.262, 4.445], [2.515, 3.771, 4.457], [2.504, 6.296, 4.454], [7.553, 6.278, 4.459], [7.546, 3.788, 4.467], [7.549, 1.263, 4.472], [3.795, 3.764, 5.298], [3.777, 1.264, 5.286], [3.784, 6.308, 5.295], [6.294, 6.269, 5.339], [6.285, 3.787, 5.352], [1.256, 3.786, 5.368], [6.286, 1.258, 5.359], [1.238, 6.285, 5.37], [1.262, 1.259, 5.374], [3.784, 5.039, 6.119], [3.773, 0.067, 6.18], [3.787, 2.464, 6.182], [6.276, 7.475, 6.222], [6.283, 2.576, 6.244], [1.283, 2.509, 6.293], [1.264, 5.043, 6.302], [6.288, 5.032, 6.296], [1.239, 7.552, 6.311], [2.604, 2.592, 7.049], [2.564, 7.507, 7.048], [2.602, 5.05, 7.099], [7.471, 0.07, 7.113], [5.004, 0.015, 7.12], [5.021, 2.537, 7.127], [4.936, 5.026, 7.129], [0.018, 4.952, 7.142], [7.529, 2.536, 7.218], [2.963, 6.337, 7.895], [2.986, 3.766, 7.91], [4.516, 6.324, 7.925], [5.416, 1.26, 7.942], [4.596, 3.775, 7.912], [7.033, 1.228, 7.942], [0.115, 3.794, 8.11], [2.387, 1.317, 9.159], [6.814, 6.139, 9.189], [1.792, 4.481, 9.53], [3.768, 6.547, 9.919], [5.711, 1.132, 9.993], [7.336, 2.997, 10.022], [4.477, 3.864, 10.494], [0.875, 7.564, 11.576], [1.814, 2.869, 11.826], [7.322, 4.65, 11.887], [3.787, 1.007, 11.885], [5.555, 6.631, 11.998], [2.772, 5.491, 12.825], [6.386, 2.0, 13.03], [1.861, 1.008, 13.999], [5.578, 4.768, 13.846], [3.674, 2.857, 13.907], [7.456, 6.592, 14.09], [4.555, 7.522, 14.883], [0.846, 3.727, 14.885], [5.513, 2.834, 15.937], [1.827, 6.544, 15.816], [7.418, 0.939, 15.882], [3.654, 4.681, 15.893], [6.51, 5.634, 16.862], [2.672, 1.824, 16.953], [5.616, 0.999, 17.792], [1.885, 4.778, 17.86], [7.46, 2.93, 17.969], [3.781, 6.592, 17.997], [0.801, 7.398, 18.86], [4.632, 3.81, 18.865]]}, "structure_relaxed_in_r2scan": {"lattice_angstrom": [[7.553, 0.0, 0.0], [0.0, 7.553, 0.0], [1.883, 0.847, 32.052]], "species": ["Ru", "Ru", "Ru", "Ru", "La", "La", "Ru", "Ru", "Ru", "Ru", "La", "La", "C", "C", "C", "C", "C", "C", "C", "C", "C", "C", "C", "C", "C", "C", "C", "C", "C", "C", "C", "C", "C", "C", "C", "C", "C", "C", "C", "C", "C", "C", "C", "C", "C", "C", "C", "C", "C", "C", "C", "C", "C", "C", "C", "C", "C", "C", "C", "C", "C", "C", "C", "C", "C", "C", "C", "C", "C", "C", "C", "C", "C", "C", "C", "C", "C", "C", "C", "C", "C", "C", "C", "C", "C", "C", "C", "C", "C", "C", "C", "C", "C", "C", "C", "C", "C", "C", "C", "C", "C", "C", "C", "C", "C", "C", "C", "C", "C", "C", "C", "C", "C", "C", "C", "C", "C", "C", "C", "C", "C", "C", "C", "C", "C", "C", "C", "C", "C", "C", "C", "C", "C", "C", "C", "C", "C", "C", "C", "C", "C", "C", "C", "C", "C", "C", "C", "C", "C", "C", "C", "C", "C", "C", "C", "C", "C", "C", "C", "C", "C", "C", "C", "C", "C", "C", "C", "C", "C", "C", "C", "C", "C", "C", "C", "C", "C", "C", "C", "La", "La", "Ru", "Ru", "Ru", "Ru", "La", "La", "Ru", "Ru", "Ru", "Ru", "La", "La", "Ru", "Ru", "Ru", "Ru", "La", "La", "Ru", "Ru", "Ru", "Ru", "La", "La", "Ru", "Ru", "Ru", "Ru", "La", "La"], "cartesian_positions_angstrom": [[7.347, 2.093, -12.22], [3.637, 5.656, -12.112], [1.703, 0.11, -12.138], [5.413, 3.874, -11.793], [4.387, 0.886, -11.281], [0.823, 4.671, -10.817], [7.425, 0.074, -10.425], [1.66, 2.195, -10.153], [3.658, 3.822, -9.928], [5.718, 5.874, -9.533], [6.234, 2.467, -9.306], [2.456, 6.718, -9.178], [5.265, 0.06, -8.498], [6.705, 7.482, -8.414], [1.228, 2.967, -8.03], [6.274, 5.003, -7.948], [1.248, 4.622, -7.99], [3.794, 4.542, -7.917], [3.813, 3.005, -7.912], [7.477, 7.523, -7.194], [7.552, 4.973, -7.164], [2.528, 2.589, -7.141], [2.511, 4.933, -7.127], [5.038, 4.959, -7.105], [4.584, 0.005, -7.106], [0.085, 2.587, -7.078], [4.947, 2.584, -7.019], [2.943, 0.026, -7.041], [0.008, 1.258, -6.35], [0.027, 6.29, -6.315], [2.562, 1.284, -6.28], [4.979, 6.282, -6.259], [2.571, 6.286, -6.268], [4.966, 1.282, -6.261], [7.519, 3.772, -6.189], [5.076, 3.766, -6.142], [2.51, 3.768, -6.152], [1.274, 1.243, -5.397], [6.283, 1.249, -5.396], [1.278, 6.304, -5.392], [6.283, 6.297, -5.389], [3.774, 6.246, -5.318], [1.252, 3.781, -5.304], [6.302, 3.774, -5.288], [3.762, 1.307, -5.302], [3.776, 3.78, -5.286], [6.294, -0.001, -4.487], [1.264, 0.001, -4.482], [1.256, 2.505, -4.463], [1.259, 5.046, -4.455], [6.296, 5.042, -4.449], [6.296, 2.504, -4.453], [3.772, -0.001, -4.449], [3.777, 2.53, -4.418], [3.778, 5.028, -4.42], [0.0, 0.0, -3.561], [0.0, 2.518, -3.561], [0.0, 5.036, -3.561], [2.518, 0.0, -3.561], [2.518, 2.518, -3.561], [2.518, 5.036, -3.561], [5.036, 0.0, -3.561], [5.036, 2.518, -3.561], [5.036, 5.036, -3.561], [0.0, 1.259, -2.67], [0.0, 3.777, -2.67], [0.0, 6.294, -2.67], [2.518, 1.259, -2.67], [2.518, 3.777, -2.67], [2.518, 6.294, -2.67], [5.036, 1.259, -2.67], [5.036, 3.777, -2.67], [5.036, 6.294, -2.67], [1.259, 6.294, -1.78], [1.259, 1.259, -1.78], [1.259, 3.777, -1.78], [3.777, 6.294, -1.78], [3.777, 1.259, -1.78], [3.777, 3.777, -1.78], [6.294, 6.294, -1.78], [6.294, 1.259, -1.78], [6.294, 3.777, -1.78], [1.259, 7.553, -0.89], [1.259, 2.518, -0.89], [1.259, 5.036, -0.89], [3.777, 7.553, -0.89], [3.777, 2.518, -0.89], [3.777, 5.036, -0.89], [6.294, 7.553, -0.89], [6.294, 2.518, -0.89], [6.294, 5.036, -0.89], [2.518, 5.036, 0.0], [2.518, 0.0, 0.0], [2.518, 2.518, 0.0], [5.036, 5.036, 0.0], [5.036, 0.0, 0.0], [5.036, 2.518, 0.0], [7.553, 5.036, 0.0], [7.553, 0.0, 0.0], [7.553, 2.518, 0.0], [2.518, 6.294, 0.89], [2.518, 1.259, 0.89], [2.518, 3.777, 0.89], [5.036, 6.294, 0.89], [5.036, 1.259, 0.89], [5.036, 3.777, 0.89], [7.553, 6.294, 0.89], [7.553, 1.259, 0.89], [7.553, 3.777, 0.89], [3.777, 3.777, 1.78], [3.777, 6.294, 1.78], [3.777, 1.259, 1.78], [6.294, 3.777, 1.78], [6.294, 6.294, 1.78], [6.294, 1.259, 1.78], [1.259, 3.777, 1.78], [1.259, 6.294, 1.78], [1.259, 1.259, 1.78], [3.777, 5.036, 2.67], [3.777, 7.553, 2.67], [3.777, 2.518, 2.67], [6.294, 5.036, 2.67], [6.294, 7.553, 2.67], [6.294, 2.518, 2.67], [1.259, 5.036, 2.67], [1.259, 7.553, 2.67], [1.259, 2.518, 2.67], [5.036, 2.518, 3.561], [5.036, 5.036, 3.561], [5.036, 0.0, 3.561], [7.553, 2.518, 3.561], [7.553, 5.036, 3.561], [7.553, 0.0, 3.561], [2.518, 2.518, 3.561], [2.518, 5.036, 3.561], [2.518, 0.0, 3.561], [5.041, 3.776, 4.439], [5.038, 6.288, 4.441], [5.042, 1.262, 4.44], [2.514, 1.26, 4.446], [2.516, 3.77, 4.45], [2.509, 6.3, 4.454], [7.551, 6.282, 4.466], [7.555, 3.783, 4.468], [7.551, 1.262, 4.471], [3.79, 3.771, 5.303], [3.784, 1.267, 5.291], [3.78, 6.302, 5.302], [6.285, 6.272, 5.351], [6.287, 3.787, 5.354], [1.261, 3.776, 5.365], [6.286, 1.266, 5.355], [1.246, 6.29, 5.374], [1.263, 1.263, 5.364], [3.767, 5.032, 6.146], [3.772, 0.068, 6.175], [3.805, 2.468, 6.195], [6.269, 7.48, 6.233], [6.293, 2.574, 6.254], [1.289, 2.505, 6.29], [1.267, 5.034, 6.298], [6.279, 5.029, 6.302], [1.243, 7.559, 6.3], [2.609, 2.578, 7.049], [2.564, 7.52, 7.04], [2.581, 5.041, 7.116], [7.476, 0.074, 7.111], [4.998, 0.009, 7.13], [5.036, 2.532, 7.158], [4.92, 5.019, 7.144], [0.01, 4.97, 7.152], [7.55, 2.544, 7.201], [2.958, 6.339, 7.892], [2.957, 3.742, 7.964], [4.476, 6.325, 7.919], [5.435, 1.242, 7.961], [4.625, 3.774, 7.976], [7.043, 1.218, 7.967], [0.141, 3.769, 8.134], [2.196, 1.285, 9.236], [6.537, 5.864, 9.301], [1.683, 4.293, 9.578], [3.625, 6.461, 9.909], [5.438, 1.05, 10.068], [7.159, 2.794, 9.94], [4.362, 3.697, 10.659], [0.628, 7.394, 11.548], [1.578, 2.76, 11.917], [7.273, 4.452, 11.997], [3.634, 0.823, 11.909], [5.347, 6.509, 12.108], [2.63, 5.45, 12.956], [6.304, 1.881, 13.154], [1.735, 0.94, 13.999], [5.464, 4.688, 13.906], [3.532, 2.741, 13.943], [7.393, 6.417, 14.092], [4.509, 7.442, 14.994], [0.744, 3.632, 15.031], [5.451, 2.801, 16.074], [1.709, 6.507, 15.956], [7.432, 0.773, 16.035], [3.627, 4.61, 15.911], [6.506, 5.528, 16.997], [2.651, 1.796, 17.024], [5.532, 0.879, 17.808], [1.873, 4.751, 17.969], [7.434, 2.689, 18.083], [3.729, 6.571, 18.084], [0.783, 7.374, 19.014], [4.581, 3.778, 18.931]]}}], "notes_on_the_results": {"notes": ["the relaxation of cell 2 stopped before it had settled, so those values aren't a fully relaxed interface's", "the learned potential has this contact's own cell up to 5% from r²SCAN's, so its choice of cells, and the strain energy that the interface energy rests on, are less sure"]}, "run_times": ["structure search with the learned potential PET-MAD, 2 runs (123 to 211 atoms): 716 to 1,031 s each on 16 vCPUs (AMD EPYC).", "r²SCAN relaxation in our DFT code, 2 runs (123 to 211 atoms): 148 to 836 s each on 16 vCPUs (AMD EPYC, Intel Xeon).", "r²SCAN single point in our DFT code (123 atoms): 219 s on 16 vCPUs (AMD EPYC).", "r²SCAN single point in our DFT code (211 atoms): 202 s on 16 vCPUs (Intel Xeon)."]}